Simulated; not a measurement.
{"formula": "Zr2Au", "space_group": "I4/mmm", "property": "plasma frequency and Fermi velocity", "method": {"name": "r²SCAN", "program": "The DFT code and BoltzTraP2 26.3.1", "known_error": "In our tests on 28 metals, its plasma frequencies missed the measured ones by 13% in the median and were mostly too high, most of all in the magnets Fe and FeSn, at 1.7 and 2.6 times the measured."}, "notes": ["BoltzTraP2 interpolated the bands from 712 irreducible k-points. The sums over the Fermi surface are at 300 K, without spin–orbit coupling. The plasma frequency is Drude's, unscreened. All electrons are taken to have one mean free path λ, which isn't calculated. Correlations that make electrons heavier are left out."], "caution": "The crystal's structure or ground state is in some doubt; see the notes after the results.", "structure": {"cell": {"a": 3.297, "c": 11.667}, "sites": [["Zr", "4e", 0, 0, 0.3402], ["Au", "2a", 0, 0, 0]], "relaxed_in": "r²SCAN", "starting_structure": "a measured one from the Crystallography Open Database"}, "values": {"plasma_frequency_eV": 3.66, "rms_fermi_velocity_1e5_m_per_s": 5.17, "resistivity_times_mean_free_path_1e-16_ohm_m2": 20.3, "lowest_plasma_frequency_eV": 3.55, "highest_plasma_frequency_eV": 3.72, "resistivity_times_mean_free_path_along_best_axis_1e-16_ohm_m2": 19.6, "resistivity_times_mean_free_path_along_worst_axis_1e-16_ohm_m2": 21.6}, "ground_state": {"method": "r²SCAN", "program": "dft", "energy_above_hull_meV_per_atom": 0, "magnetic_order": "none"}, "notes_on_the_results": {"notes": ["The plasma frequency is 3.72 eV in the ab plane and 3.55 along c, with a root mean square of 3.66.", "The resistivity times λ is 19.6 × 10⁻¹⁶ Ω m² in the ab plane and 21.6 along c, with a harmonic mean of 20.3.", "The remaining notes are on the crystal's structure and ground state.", "Learned potentials relaxed some other structures of this formula and put them higher, and DFT didn't calculate them, so one may still be lower."]}, "run_times": {"this_property": ["r²SCAN single point with band energies, 5 runs (3 atoms, 800 k-points): from 6 s (bands at 108 k-points) to 17 s (bands at 712 k-points) on 4 vCPUs (Intel Xeon), summing to 54 s.", "BoltzTraP2, band interpolation and Boltzmann transport, 3 runs (3 atoms, 3 bands): from 4 s (108 irreducible k-points) to 6 s (712 irreducible k-points) on 4 vCPUs (AMD EPYC), summing to 15 s.", "Together these used 4.6 vCPU-minutes."]}}